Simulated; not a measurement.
{"what": "Decomposition of Al(CH3CH(CH2)CH3)2F in the gas", "formula": "AlC8H18F", "abbreviations": {"CH3CH(CH2)CH3": "isobutyl, bound by its CH2"}, "about": "The first step by which one uncharged molecule falls into two, in the gas, which competes with atomic layer deposition. Routes of several steps, chains of radicals, reactions between molecules and those on surfaces weren't searched, and any of them can be far faster. The molecule is a precursor, a co-reactant or a possible by-product of a cycle that deposits a conductor, and may never have been made. Formulas show which atoms are joined, and no multiple bonds.", "method": {"program": "The DFT code, in Gaussian basis sets, with all electrons and scalar relativity (X2C), but for the values that are marked as in plane waves.", "search": "The learned potential OrbMol-v2 searched each species' shapes, conformers and spins. It also ranked the breaking of every bond outside a ring, and the usual eliminations, in which an atom or group moves through a ring of up to six to another that then leaves. It sought the saddles of up to six with low products. DFT followed the loss of each ligand from a metal, and what the potential found likeliest of the rest. Retro-ene steps, those that break two bonds of a ring, and most within one alkyl group weren't searched.", "structures": "The lowest few forms of each low spin, and the saddles, were relaxed in PBE0-D3(BJ), which also gave the harmonic vibrations. That used x2c-TZVPPall on C and H, and the energies' basis on other atoms.", "energies": "Single points on those structures, each with a search for lower electronic states, in x2c-TZVPPall (quadruple zeta from K on) with added diffuse functions, and with no counterpoise correction. Open shells are unrestricted, and so is a singlet where that lowers it. Each species has the spin that is lowest in ωB97M-V, which is the main method, and a saddle has the molecule's. ωB97M(2) is a double hybrid, which can fail badly for a partly filled d shell.", "CCSD(T)": "On restricted Hartree–Fock orbitals, in x2c-TZVPPall, plus MP2's change on going to x2c-QZVPPall with added diffuse functions. Hf to Hg instead have cc-pwCVTZ-PP and cc-pwCVQZ-PP, with core potentials. The valence is correlated, with any shells just under it. It isn't extrapolated to a complete basis.", "plane_waves": "Four functionals that are used on metals' surfaces are shown for comparison, and enter no rate. They are PAW single points on the same structures and spins, with 10 Å or more between periodic images, and cutoffs centred on 510 or 570 eV. RPBE has no dispersion, and optB88-vdW is close kin to rev-vdW-DF2, so their agreement shows little.", "thermal_terms": "An ideal gas of rigid rotors with unscaled harmonic vibrations, in one conformer. The entropy of modes under about 100 cm⁻¹ is damped by Grimme's formula. All the methods share these terms, and the spin–orbit shift.", "charges_and_bond_orders": "Intrinsic charges come from the DFT code's own form of intrinsic atomic orbitals, and bond orders are Wiberg–Mayer indices in similar orbitals.", "rates": "A channel with a saddle has transition-state theory's rate, with no tunnelling. One without is a rough ceiling, as no path was calculated: the equilibrium constant, times the rate at which its products would rejoin at every collision of hard spheres 5 Å across. That ceiling and kT/h cap every channel. A barrier to rejoining, a change of spin or the need to line up can make the real rate lower by powers of ten. Each is then slowed to 100 Pa of N2 by Lindemann and Hinshelwood's formula, with strong collisions and harmonic states. They're forward rates alone, and an error of 10 kJ/mol changes one 8-fold at 300 °C. The shared entropies' error can be tenfold too, and isn't in the spread."}, "check_against_measurements": "A check on 9 measured activation energies (of β-hydride elimination from alkyls of B, Al and Ga, and of the decay of SiH4, Si2H6 and GeH4) missed its marks, as only 5 gave a saddle in PBE0. With ωB97M-V added for such saddles, 9 of the same cases give one, and ωB97M-V is off by a mean of 10 kJ/mol (6.3%), and most on Si2H6, whose saddle lies under its products. Its changes between like molecules are 83% off, and too few are clear for a verdict. On 36 measured main-group bond enthalpies (nearly all to H, halogens or alkyls, and none of them to Ga or In), ωB97M-V is off by a mean of 10 kJ/mol (3.1%), and passes the marks that were set beforehand. Against 5 measured rates of silanes' and aluminium alkyls' eliminations at high pressure, the rates were off by a mean factor of 18.1 in ωB97M-V, 19.8 in PBE0-D3(BJ) and 86.0 in r²SCAN-D4. As free-energy barriers, in ωB97M-V, 8 differences between them of over 0.2 eV (0.68 on average) were 29% off, and 100% had the right sign. So ωB97M-V missed our pass mark (tenfold, with differences under 50% off and 85% right in sign). No transition metal's rate was checked, nor the slowing at low pressure.", "searched": {"starts_of_the_molecule": 36, "channels_ranked_by_the_learned_potential": 17, "saddles_sought": 6, "saddles_that_it_found": 5}, "channels": [{"reaction": "Al(CH3CH(CH2)CH3)2F → AlH(CH3CH(CH2)CH3)F + CH3C(CH2)CH3", "how": "H moves from C to Al through a ring of 4 atoms, and the bond between that Al and C breaks", "products_less_the_molecule": {"enthalpy_at_298_K_kJ_per_mol": {"ωB97M-V": 107.9, "PBE0-D3(BJ)": 116.3, "r²SCAN-D4": 108.5, "ωB97M(2)": 107.0, "CCSD(T)": 103.9}, "agreement": "They agree on its sign, and span 12 kJ/mol, or 12% of ωB97M-V's.", "the_same_in_plane_waves": {"rev-vdW-DF2": 95.3, "r²SCAN+rVV10": 109.9, "optB88-vdW": 94.8, "RPBE": 69.4}, "PBE0-D3(BJ)_entropy_at_298_K_and_1_bar_J_per_mol_K": 168}, "saddle": {"notes": "It's the lowest of 32 tries with the learned potential, refined in PBE0-D3(BJ). Only the potential's own saddle, which lies close by, was followed downhill to both sides.", "over_the_molecule": {"enthalpy_at_298_K_kJ_per_mol": {"ωB97M-V": 117.6, "PBE0-D3(BJ)": 109.6, "r²SCAN-D4": 95.5, "ωB97M(2)": 121.4, "CCSD(T)": 121.6}, "agreement": "They agree on its sign, and span 26 kJ/mol, or 22% of ωB97M-V's.", "the_same_in_plane_waves": {"rev-vdW-DF2": 94.5, "r²SCAN+rVV10": 94.7, "optB88-vdW": 94.7, "RPBE": 101.6}, "PBE0-D3(BJ)_entropy_at_298_K_and_1_bar_J_per_mol_K": -14}, "in_PBE0-D3(BJ)": {"imaginary_wavenumber_cm⁻¹": 628, "breaking": [{"bond": "C–H", "length_Å": 1.738, "PBE0_order": 0.26}, {"bond": "Al–C", "length_Å": 2.081, "PBE0_order": 0.46}], "forming": [{"bond": "Al–H", "length_Å": 1.665, "PBE0_order": 0.51}], "atoms_Å": "Al 0.000 0.000 0.000; C 0.760 0.117 1.809; H 1.380 -0.770 1.980; H 1.451 0.969 1.800; C -0.249 0.275 2.949; H 0.311 0.423 3.882; C -1.094 -0.979 3.115; H -1.785 -0.882 3.955; H -1.684 -1.174 2.215; H -0.468 -1.856 3.294; C -1.131 1.497 2.749; H -1.801 1.647 3.599; H -0.536 2.405 2.621; H -1.756 1.385 1.855; C 1.465 -0.144 -1.470; H 1.207 -1.035 -2.034; H 2.451 -0.117 -1.019; C 0.865 1.077 -1.844; H -0.333 1.494 -0.656; C 1.612 2.352 -1.602; H 2.338 2.469 -2.413; H 0.951 3.218 -1.598; H 2.166 2.321 -0.663; C -0.120 1.085 -2.974; H -0.748 0.195 -2.962; H 0.450 1.087 -3.909; H -0.754 1.970 -2.951; F -1.250 -1.032 -0.417"}}, "forward_rate_at_300_°C": {"log10_per_s_in_100_Pa_of_N2": {"ωB97M-V": 1.8, "PBE0-D3(BJ)": 2.5, "r²SCAN-D4": 3.8, "ωB97M(2)": 1.5, "CCSD(T)": 1.4}, "in_ωB97M-V": {"at_high_pressure": {"log10_per_s": 1.8, "Arrhenius_energy_kJ_per_mol": 125, "log10_of_the_prefactor_per_s": 13.2}, "log10_of_the_share_of_10_Pa_of_this_reactant_that_this_step_alone_would_split_at_equilibrium": 0.0}}}, {"reaction": "Al(CH3CH(CH2)CH3)2F → Al(CH3CH(CH2)CH3)(CH3)F + CH3CHCH2", "how": "C moves from C to Al through a ring of 4 atoms, and the bond between that Al and C breaks", "products_less_the_molecule": {"enthalpy_at_298_K_kJ_per_mol": {"ωB97M-V": 77.7, "PBE0-D3(BJ)": 87.9, "r²SCAN-D4": 77.0, "ωB97M(2)": 79.3, "CCSD(T)": 75.4}, "agreement": "They agree on its sign, and span 12 kJ/mol, or 16% of ωB97M-V's.", "the_same_in_plane_waves": {"rev-vdW-DF2": 72.4, "r²SCAN+rVV10": 79.7, "optB88-vdW": 70.5, "RPBE": 35.9}, "PBE0-D3(BJ)_entropy_at_298_K_and_1_bar_J_per_mol_K": 188}, "saddle": {"notes": "It's the lowest of 32 tries with the learned potential, refined in PBE0-D3(BJ). Only the potential's own saddle, which lies close by, was followed downhill to both sides.", "over_the_molecule": {"enthalpy_at_298_K_kJ_per_mol": {"ωB97M-V": 150.9, "PBE0-D3(BJ)": 144.5, "r²SCAN-D4": 125.8, "ωB97M(2)": 157.2, "CCSD(T)": 154.9}, "agreement": "They agree on its sign, and span 31 kJ/mol, or 21% of ωB97M-V's.", "the_same_in_plane_waves": {"rev-vdW-DF2": 129.8, "r²SCAN+rVV10": 125.2, "optB88-vdW": 128.5, "RPBE": 133.6}, "PBE0-D3(BJ)_entropy_at_298_K_and_1_bar_J_per_mol_K": -14}, "in_PBE0-D3(BJ)": {"imaginary_wavenumber_cm⁻¹": 459, "breaking": [{"bond": "C–C", "length_Å": 2.152, "PBE0_order": 0.43}, {"bond": "Al–C", "length_Å": 2.013, "PBE0_order": 0.48}], "forming": [{"bond": "Al–C", "length_Å": 2.108, "PBE0_order": 0.4}], "atoms_Å": "Al 0.000 0.000 0.000; C 0.848 -0.931 1.571; H 0.552 -1.975 1.560; H 1.914 -0.744 1.636; C -0.018 -0.042 2.285; H 0.440 0.760 2.851; C -1.283 -0.602 2.856; H -1.949 0.161 3.252; H -1.820 -1.190 2.111; H -1.003 -1.276 3.672; C -0.813 1.587 1.125; H -1.460 1.764 1.976; H -0.049 2.364 1.077; H -1.470 1.678 0.243; C 1.199 0.895 -1.265; H 1.641 0.133 -1.921; H 2.039 1.306 -0.690; C 0.575 1.994 -2.128; H 0.109 2.736 -1.466; C 1.631 2.724 -2.950; H 2.125 2.029 -3.636; H 1.191 3.527 -3.547; H 2.400 3.160 -2.309; C -0.511 1.434 -3.036; H -1.303 0.936 -2.471; H -0.089 0.693 -3.720; H -0.969 2.221 -3.640; F -1.328 -0.885 -0.516"}}, "forward_rate_at_300_°C": {"log10_per_s_in_100_Pa_of_N2": {"ωB97M-V": -1.2, "PBE0-D3(BJ)": -0.6, "r²SCAN-D4": 1.1, "ωB97M(2)": -1.8, "CCSD(T)": -1.5}, "in_ωB97M-V": {"at_high_pressure": {"log10_per_s": -1.2, "Arrhenius_energy_kJ_per_mol": 159, "log10_of_the_prefactor_per_s": 13.3}, "log10_of_the_share_of_10_Pa_of_this_reactant_that_this_step_alone_would_split_at_equilibrium": 0.0}}}, {"reaction": "Al(CH3CH(CH2)CH3)2F → Al(CH3CH(CH2)CH3)F + CH3CH(CH2)CH3", "how": "a ligand leaves the metal", "products_less_the_molecule": {"enthalpy_at_298_K_kJ_per_mol": {"ωB97M-V": 338.2, "PBE0-D3(BJ)": 311.1, "r²SCAN-D4": 299.9, "ωB97M(2)": 333.8, "CCSD(T)": 329.4}, "agreement": "They agree on its sign, and span 38 kJ/mol, or 11% of ωB97M-V's.", "the_same_in_plane_waves": {"rev-vdW-DF2": 303.1, "r²SCAN+rVV10": 300.2, "optB88-vdW": 304.1, "RPBE": 268.6}, "PBE0-D3(BJ)_entropy_at_298_K_and_1_bar_J_per_mol_K": 196}, "ceiling_on_the_forward_rate_at_300_°C": {"log10_per_s_in_100_Pa_of_N2": {"ωB97M-V": -10.5, "PBE0-D3(BJ)": -8.0, "r²SCAN-D4": -7.0, "ωB97M(2)": -10.1, "CCSD(T)": -9.7}, "in_ωB97M-V": {"at_high_pressure": {"log10_per_s": -10.5, "Arrhenius_energy_kJ_per_mol": 341, "log10_of_the_prefactor_per_s": 20.6}, "log10_of_the_share_of_10_Pa_of_this_reactant_that_this_step_alone_would_split_at_equilibrium": -8.1}}}, {"reaction": "Al(CH3CH(CH2)CH3)2F → Al(CH3CH(CH2)CH3)(CH3CHCH2)F + CH3", "how": "a covalent bond breaks", "products_less_the_molecule": {"enthalpy_at_298_K_kJ_per_mol": {"ωB97M-V": 328.3, "PBE0-D3(BJ)": 312.3, "r²SCAN-D4": 286.8, "ωB97M(2)": 335.8, "CCSD(T)": 327.9}, "agreement": "They agree on its sign, and span 49 kJ/mol, or 15% of ωB97M-V's.", "the_same_in_plane_waves": {"rev-vdW-DF2": 308.8, "r²SCAN+rVV10": 287.7, "optB88-vdW": 303.1, "RPBE": 275.3}, "PBE0-D3(BJ)_entropy_at_298_K_and_1_bar_J_per_mol_K": 169}, "ceiling_on_the_forward_rate_at_300_°C": {"log10_per_s_in_100_Pa_of_N2": {"ωB97M-V": -10.8, "PBE0-D3(BJ)": -9.3, "r²SCAN-D4": -7.0, "ωB97M(2)": -11.5, "CCSD(T)": -10.8}, "in_ωB97M-V": {"at_high_pressure": {"log10_per_s": -10.8, "Arrhenius_energy_kJ_per_mol": 332, "log10_of_the_prefactor_per_s": 19.5}, "log10_of_the_share_of_10_Pa_of_this_reactant_that_this_step_alone_would_split_at_equilibrium": -8.4}}}, {"reaction": "Al(CH3CH(CH2)CH3)2F → Al(CH3CH(CH2)CH3)2 + F", "how": "a ligand leaves the metal", "products_less_the_molecule": {"enthalpy_at_298_K_kJ_per_mol": {"ωB97M-V": 676.0, "PBE0-D3(BJ)": 642.6, "r²SCAN-D4": 656.0, "ωB97M(2)": 667.9, "CCSD(T)": 670.8}, "agreement": "They agree on its sign, and span 33 kJ/mol, or 5% of ωB97M-V's.", "the_same_in_plane_waves": {"rev-vdW-DF2": 672.0, "r²SCAN+rVV10": 662.0, "optB88-vdW": 670.7, "RPBE": 632.4}, "spin–orbit_shift_within_those_kJ_per_mol (only degenerate radicals' and atoms' first-order lowering)": -1.7, "PBE0-D3(BJ)_entropy_at_298_K_and_1_bar_J_per_mol_K": 143}, "ceiling_on_the_forward_rate_at_300_°C": {"log10_per_s_in_100_Pa_of_N2": {"ωB97M-V": -44.1, "PBE0-D3(BJ)": -41.0, "r²SCAN-D4": -42.2, "ωB97M(2)": -43.3, "CCSD(T)": -43.6}, "in_ωB97M-V": {"at_high_pressure": {"log10_per_s": -44.1, "Arrhenius_energy_kJ_per_mol": 676, "log10_of_the_prefactor_per_s": 17.6}, "log10_of_the_share_of_10_Pa_of_this_reactant_that_this_step_alone_would_split_at_equilibrium": -25.0}}}, {"reaction": "Al(CH3CH(CH2)CH3)2F → AlF + CH3CH(CH3)CH2CH2CH(CH3)CH3", "how": "an elimination", "products_less_the_molecule": {"enthalpy_at_298_K_kJ_per_mol": {"ωB97M-V": 73.4, "PBE0-D3(BJ)": 86.2, "r²SCAN-D4": 102.2, "ωB97M(2)": 70.8, "CCSD(T)": 75.3}, "agreement": "They agree on its sign, and span 31 kJ/mol, or 43% of ωB97M-V's.", "the_same_in_plane_waves": {"rev-vdW-DF2": 64.7, "r²SCAN+rVV10": 101.1, "optB88-vdW": 70.0, "RPBE": 60.4}, "PBE0-D3(BJ)_entropy_at_298_K_and_1_bar_J_per_mol_K": 135}, "saddle": "In 24 tries the learned potential found no saddle that joins these, which doesn't show that there is none. It has no rate."}], "these_channels_together": {"conditions": "10 Pa of the vapour in 100 Pa of N2. In ωB97M-V at 300 °C the fastest is Al(CH3CH(CH2)CH3)2F → AlH(CH3CH(CH2)CH3)F + CH3C(CH2)CH3, which has the rate of its saddle. It's for single molecules, with no oligomer counted.", "fastest_of_them_at_300_°C": "the same in every method", "log10_of_the_forward_rate_per_s": {"100 °C": {"ωB97M-V": -4.2, "PBE0-D3(BJ)": -3.1, "r²SCAN-D4": -1.1, "ωB97M(2)": -4.8, "CCSD(T)": -4.8}, "200 °C": {"ωB97M-V": -0.6, "PBE0-D3(BJ)": 0.3, "r²SCAN-D4": 1.8, "ωB97M(2)": -1.0, "CCSD(T)": -1.0}, "300 °C": {"ωB97M-V": 1.8, "PBE0-D3(BJ)": 2.5, "r²SCAN-D4": 3.8, "ωB97M(2)": 1.5, "CCSD(T)": 1.4}, "400 °C": {"ωB97M-V": 3.5, "PBE0-D3(BJ)": 4.1, "r²SCAN-D4": 5.2, "ωB97M(2)": 3.2, "CCSD(T)": 3.2}}, "spread_across_methods_in_powers_of_ten": {"100 °C": 3.7, "200 °C": 2.9, "300 °C": 2.4, "400 °C": 2.0}, "°C_at_which_the_forward_rate_reaches_0.01_per_s": {"ωB97M-V": 155, "PBE0-D3(BJ)": 130, "r²SCAN-D4": 80, "ωB97M(2)": 170, "CCSD(T)": 170}, "°C_at_which_Al(CH3CH(CH2)CH3)2F → AlH(CH3CH(CH2)CH3)F + CH3C(CH2)CH3_alone_would_split_1%_of_10_Pa_of_its_reactant_at_equilibrium": {"ωB97M-V": 60, "PBE0-D3(BJ)": 85, "r²SCAN-D4": 65, "ωB97M(2)": 60, "CCSD(T)": 50}}, "species": [{"species": "Al(CH3CH(CH2)CH3)2F", "spin_in_ωB97M-V": "singlet", "in_PBE0-D3(BJ)": {"ligands": [{"ligand": "CH3CH(CH2)CH3", "count": 2, "distances_Å": {"Al–C": [1.959]}, "summed_bond_order": 0.81, "intrinsic_charge_e": -0.34}, {"ligand": "F", "count": 1, "distances_Å": {"Al–F": [1.663]}, "summed_bond_order": 0.66, "intrinsic_charge_e": -0.6}], "centre's_charge_e": {"intrinsic": 1.29, "Bader": 2.35}, "dipole_moment_D": 2.1, "highest_filled_level_eV": -7.18, "orbital_gap_eV": 6.77, "zero_point_energy_kJ_per_mol": 642.9, "entropy_at_298_K_J_per_mol_K": 494, "atoms_Å": "Al 0.000 0.000 0.000; C 0.113 0.884 1.744; H 0.955 0.446 2.296; H 0.415 1.921 1.545; C -1.147 0.865 2.614; H -0.970 1.500 3.492; C -1.458 -0.537 3.116; H -2.334 -0.536 3.768; H -1.660 -1.214 2.282; H -0.619 -0.946 3.684; C -2.335 1.447 1.862; H -3.224 1.502 2.494; H -2.122 2.455 1.496; H -2.593 0.819 1.001; C 1.005 0.574 -1.573; H 0.574 0.112 -2.470; H 2.033 0.195 -1.513; C 1.021 2.097 -1.738; H 1.498 2.537 -0.853; C 1.826 2.526 -2.957; H 1.381 2.119 -3.870; H 1.858 3.614 -3.057; H 2.853 2.161 -2.898; C -0.399 2.643 -1.816; H -0.975 2.417 -0.910; H -0.933 2.205 -2.664; H -0.412 3.728 -1.937; F -0.976 -1.337 -0.164"}}, {"species": "Al(CH3CH(CH2)CH3)F", "spin_in_ωB97M-V": "doublet", "in_PBE0-D3(BJ)": {"ligands": [{"ligand": "CH3CH(CH2)CH3", "count": 1, "distances_Å": {"Al–C": [1.987]}, "summed_bond_order": 0.86, "intrinsic_charge_e": -0.29}, {"ligand": "F", "count": 1, "distances_Å": {"Al–F": [1.664]}, "summed_bond_order": 0.68, "intrinsic_charge_e": -0.61}], "centre's_charge_e": {"intrinsic": 0.9, "Bader": 1.56}, "atoms_Å": "Al 0.000 0.000 0.000; C -1.551 0.945 0.807; H -2.305 0.165 0.968; H -1.940 1.588 0.008; C -1.288 1.736 2.082; H -2.233 2.195 2.400; C -0.816 0.829 3.208; H -0.676 1.384 4.137; H -1.531 0.025 3.399; H 0.145 0.367 2.953; C -0.291 2.859 1.837; H -0.139 3.461 2.735; H -0.626 3.523 1.038; H 0.684 2.451 1.546; F -0.364 -0.840 -1.390"}}, {"species": "CH3CH(CH2)CH3", "spin_in_ωB97M-V": "doublet", "in_PBE0-D3(BJ)": {"bond_lengths_Å": {"C–H": [1.08, 1.09, 1.1], "C–C": [1.48, 1.52]}, "atoms_Å": "C 0.000 0.000 0.000; H -0.539 0.512 0.787; H -0.554 -0.681 -0.634; C 1.479 0.079 -0.081; H 1.898 -0.704 0.575; C 1.981 -0.205 -1.493; H 1.623 0.559 -2.188; H 3.072 -0.210 -1.528; H 1.628 -1.175 -1.850; C 1.999 1.418 0.432; H 3.091 1.441 0.431; H 1.659 1.609 1.452; H 1.643 2.235 -0.199"}}, {"species": "Al(CH3CH(CH2)CH3)2", "spin_in_ωB97M-V": "doublet", "in_PBE0-D3(BJ)": {"ligands": [{"ligand": "CH3CH(CH2)CH3", "count": 2, "distances_Å": {"Al–C": [1.991]}, "summed_bond_order": 0.85, "intrinsic_charge_e": -0.33}], "centre's_charge_e": {"intrinsic": 0.66, "Bader": 1.47}, "atoms_Å": "Al 0.000 0.000 0.000; C 0.216 0.999 1.709; H 1.171 0.656 2.132; H 0.381 2.048 1.429; C -0.894 0.898 2.752; H -0.626 1.526 3.612; C -1.052 -0.527 3.258; H -1.824 -0.593 4.029; H -1.340 -1.195 2.439; H -0.119 -0.905 3.682; C -2.208 1.422 2.193; H -3.003 1.401 2.943; H -2.108 2.450 1.836; H -2.537 0.804 1.349; C 1.169 0.583 -1.496; H 0.817 0.163 -2.446; H 2.163 0.143 -1.330; C 1.276 2.106 -1.615; H 1.682 2.498 -0.675; C 2.223 2.520 -2.735; H 1.854 2.158 -3.699; H 2.318 3.608 -2.799; H 3.219 2.102 -2.582; C -0.099 2.728 -1.822; H -0.775 2.509 -0.987; H -0.563 2.338 -2.732; H -0.043 3.815 -1.914"}}, {"species": "F", "spin_in_ωB97M-V": "doublet"}, {"species": "Al(CH3CH(CH2)CH3)(CH3CHCH2)F", "spin_in_ωB97M-V": "doublet", "in_PBE0-D3(BJ)": {"ligands": [{"ligand": "CH3CH(CH2)CH3", "count": 1, "distances_Å": {"Al–C": [1.955]}, "summed_bond_order": 0.82, "intrinsic_charge_e": -0.34}, {"ligand": "CH3CHCH2", "count": 1, "distances_Å": {"Al–C": [2.034, 2.148]}, "summed_bond_order": 0.97, "intrinsic_charge_e": -0.3}, {"ligand": "F", "count": 1, "distances_Å": {"Al–F": [1.665]}, "summed_bond_order": 0.64, "intrinsic_charge_e": -0.6}], "centre's_charge_e": {"intrinsic": 1.25, "Bader": 2.34}, "atoms_Å": "Al 0.000 0.000 0.000; C 0.405 -1.108 1.559; H 1.484 -1.305 1.584; H 0.201 -0.493 2.444; C -0.363 -2.430 1.656; H -0.125 -2.897 2.620; C -1.866 -2.195 1.622; H -2.180 -1.503 2.407; H -2.170 -1.767 0.658; H -2.421 -3.127 1.750; C 0.056 -3.399 0.560; H -0.467 -4.353 0.656; H 1.129 -3.599 0.600; H -0.167 -2.991 -0.430; C -0.017 2.033 0.054; H 0.470 2.457 0.927; H 0.321 2.420 -0.903; C -1.395 1.623 0.180; H -1.991 1.593 -0.729; C -2.133 1.728 1.476; H -2.983 1.045 1.523; H -1.482 1.518 2.328; H -2.519 2.746 1.616; F 0.007 -0.610 -1.549"}}, {"species": "CH3", "spin_in_ωB97M-V": "doublet", "in_PBE0-D3(BJ)": {"bond_lengths_Å": {"C–H": [1.08]}, "atoms_Å": "C 0.000 0.000 0.000; H 0.208 0.568 0.894; H -0.318 -1.029 0.076; H 0.110 0.460 -0.970"}}, {"species": "AlH(CH3CH(CH2)CH3)F", "spin_in_ωB97M-V": "singlet", "in_PBE0-D3(BJ)": {"ligands": [{"ligand": "CH3CH(CH2)CH3", "count": 1, "distances_Å": {"Al–C": [1.95]}, "summed_bond_order": 0.84, "intrinsic_charge_e": -0.34}, {"ligand": "F", "count": 1, "distances_Å": {"Al–F": [1.658]}, "summed_bond_order": 0.65, "intrinsic_charge_e": -0.61}, {"ligand": "H", "count": 1, "distances_Å": {"Al–H": [1.58]}, "summed_bond_order": 0.89, "intrinsic_charge_e": -0.24}], "centre's_charge_e": {"intrinsic": 1.19, "Bader": 2.34}, "atoms_Å": "Al 0.000 0.000 0.000; C 0.572 0.034 -1.864; H -0.346 0.027 -2.469; H 1.035 -0.943 -2.061; C 1.498 1.161 -2.323; H 1.711 1.016 -3.389; C 2.826 1.120 -1.580; H 2.678 1.302 -0.511; H 3.316 0.150 -1.695; H 3.511 1.886 -1.950; C 0.832 2.520 -2.168; H -0.117 2.561 -2.708; H 1.469 3.319 -2.553; H 0.634 2.737 -1.114; F 0.496 1.165 1.070; H -0.949 -1.108 0.607"}}, {"species": "CH3C(CH2)CH3", "spin_in_ωB97M-V": "singlet", "in_PBE0-D3(BJ)": {"bond_lengths_Å": {"C–H": [1.08, 1.09], "C–C": [1.33, 1.5]}, "atoms_Å": "C 0.000 0.000 0.000; H -0.482 0.463 -0.853; H 0.556 0.648 0.667; C -0.087 -1.308 0.218; C 0.572 -1.965 1.389; H 1.279 -2.731 1.056; H -0.168 -2.475 2.014; H 1.108 -1.246 2.008; C -0.849 -2.218 -0.691; H -1.301 -1.676 -1.521; H -1.642 -2.738 -0.144; H -0.194 -2.993 -1.101"}}, {"species": "Al(CH3CH(CH2)CH3)(CH3)F", "spin_in_ωB97M-V": "singlet", "in_PBE0-D3(BJ)": {"ligands": [{"ligand": "CH3CH(CH2)CH3", "count": 1, "distances_Å": {"Al–C": [1.954]}, "summed_bond_order": 0.82, "intrinsic_charge_e": -0.34}, {"ligand": "CH3", "count": 1, "distances_Å": {"Al–C": [1.943]}, "summed_bond_order": 0.83, "intrinsic_charge_e": -0.38}, {"ligand": "F", "count": 1, "distances_Å": {"Al–F": [1.663]}, "summed_bond_order": 0.65, "intrinsic_charge_e": -0.61}], "centre's_charge_e": {"intrinsic": 1.33, "Bader": 2.36}, "atoms_Å": "Al 0.000 0.000 0.000; C 1.186 1.472 0.496; H 0.617 2.121 1.178; H 1.968 1.032 1.130; C 1.819 2.307 -0.618; H 2.478 3.053 -0.155; C 2.674 1.443 -1.532; H 3.438 0.902 -0.968; H 2.056 0.710 -2.061; H 3.183 2.046 -2.288; C 0.764 3.060 -1.415; H 0.095 2.363 -1.928; H 0.158 3.698 -0.767; H 1.223 3.697 -2.175; C -0.724 -1.300 1.249; H -0.263 -1.234 2.237; H -1.801 -1.156 1.377; H -0.590 -2.320 0.878; F -0.457 -0.178 -1.589"}}, {"species": "CH3CHCH2", "spin_in_ωB97M-V": "singlet", "in_PBE0-D3(BJ)": {"bond_lengths_Å": {"C–H": [1.08, 1.09], "C–C": [1.32, 1.49]}, "atoms_Å": "C 0.000 0.000 0.000; H 0.525 0.502 0.806; H -0.525 0.626 -0.711; C 0.003 -1.321 -0.107; H -0.538 -1.779 -0.932; C 0.697 -2.253 0.824; H 1.432 -2.864 0.292; H 1.212 -1.713 1.619; H -0.012 -2.948 1.284"}}, {"species": "AlF", "spin_in_ωB97M-V": "singlet", "in_PBE0-D3(BJ)": {"ligands": [{"ligand": "F", "count": 1, "distances_Å": {"Al–F": [1.666]}, "summed_bond_order": 0.71, "intrinsic_charge_e": -0.62}], "centre's_charge_e": {"intrinsic": 0.62, "Bader": 0.92}, "atoms_Å": "Al 0.000 0.000 0.000; F 0.806 0.757 1.246"}}, {"species": "CH3CH(CH3)CH2CH2CH(CH3)CH3", "spin_in_ωB97M-V": "singlet", "in_PBE0-D3(BJ)": {"bond_lengths_Å": {"C–H": [1.09, 1.1], "C–C": [1.52, 1.53]}, "atoms_Å": "C 0.000 0.000 0.000; H -0.055 -0.863 0.671; H 0.755 -0.214 -0.757; H -0.963 0.086 -0.508; C 0.318 1.265 0.784; H 0.407 2.093 0.069; C -0.813 1.594 1.746; H -0.942 0.790 2.478; H -1.762 1.716 1.219; H -0.613 2.515 2.297; C 1.642 1.159 1.534; H 1.781 2.072 2.126; H 1.565 0.339 2.257; C 2.859 0.962 0.646; H 2.825 -0.025 0.172; H 2.822 1.692 -0.171; C 4.199 1.105 1.363; H 4.222 2.099 1.827; C 5.345 1.024 0.366; H 6.311 1.167 0.857; H 5.364 0.044 -0.120; H 5.248 1.780 -0.415; C 4.374 0.068 2.462; H 4.313 -0.944 2.049; H 3.611 0.158 3.237; H 5.349 0.170 2.944"}}], "relaxed_again_in_plane_waves": {"method": "From the same search, relaxed in rev-vdW-DF2 with the spin held, and with vibrations by finite differences. Its entropy is harmonic, at 1 bar, with softer modes raised to 50 cm⁻¹.", "species": [{"species": "Al(CH3CH(CH2)CH3)2F", "in_rev-vdW-DF2": {"spin": "singlet", "entropy_at_298_K_J_per_mol_K": 512, "wavenumbers_cm⁻¹_(imaginary_as_negative)": "21 28 43 58 80 94 192 208 219 236 240 262 265 288 343 377 389 401 416 576 606 659 695 789 804 808 897 899 930 932 937 937 988 994 1049 1058 1144 1146 1161 1162 1185 1188 1305 1308 1309 1311 1348 1350 1367 1368 1389 1390 1431 1431 1441 1442 1450 1451 1455 1457 2886 2892 2900 2908 2915 2916 2928 2929 2931 2939 2973 2974 2990 2991 3000 3001 3003 3004"}}]}, "run_times": ["search over shapes, conformers and spins, with the learned potential OrbMol-v2, 3 runs (26 to 28 atoms): 85 to 185 s each on 16 vCPUs (AMD EPYC, Intel Xeon).", "rev-vdW-DF2 relaxations and vibrations in plane waves, in the DFT code (28 atoms): 2,350 s on 16 vCPUs (AMD EPYC).", "single points in four functionals in plane waves, in the DFT code, 6 runs (26 to 28 atoms): 108 to 211 s each on 16 vCPUs (AMD EPYC).", "PBE0-D3(BJ) relaxations and vibrations, in the DFT code (28 atoms): 146 s on 16 vCPUs (AMD EPYC).", "single points in four functionals, with PBE0's charges and bond orders, in the DFT code, 3 runs (28 atoms): 57 to 113 s each on 16 vCPUs (AMD EPYC).", "survey of the ways to fall apart, with the learned potential OrbMol-v2 (28 atoms): 82 s on 16 vCPUs (AMD EPYC).", "CCSD(T) in a triple-zeta basis, and MP2 in a quadruple-zeta one, in the DFT code, 3 runs (24 to 28 atoms): 33 to 53 s each on one H200.", "search over shapes, conformers and spins, with the learned potential OrbMol-v2, 9 runs (2 to 24 atoms): 14 to 228 s each on 4 vCPUs (AMD EPYC, Intel Xeon).", "PBE0-D3(BJ) relaxations and vibrations, in the DFT code, 7 runs (1 to 15 atoms): 5 to 275 s each on 4 vCPUs (AMD EPYC).", "single points in four functionals, with PBE0's charges and bond orders, in the DFT code, 7 runs (1 to 15 atoms): 7 to 96 s each on 4 vCPUs (AMD EPYC).", "CCSD(T) in a triple-zeta basis, and MP2 in a quadruple-zeta one, in the DFT code, 3 runs (15 to 19 atoms): 112 to 421 s each on 16 vCPUs (AMD EPYC).", "single points in four functionals in plane waves, in the DFT code, 10 runs (1 to 24 atoms): 52 to 600 s each on 8 vCPUs (AMD EPYC).", "CCSD(T) in a triple-zeta basis, and MP2 in a quadruple-zeta one, in the DFT code, 3 runs (9 to 13 atoms): 7 to 86 s each on 8 vCPUs (AMD EPYC).", "PBE0-D3(BJ) relaxations and vibrations, in the DFT code, 5 runs (16 to 27 atoms): 87 to 551 s each on 8 vCPUs (AMD EPYC).", "single points in four functionals, with PBE0's charges and bond orders, in the DFT code, 5 runs (16 to 27 atoms): 63 to 237 s each on 8 vCPUs (AMD EPYC).", "single points in four functionals in plane waves, in the DFT code, in which at least one calculation stopped for want of memory, 2 runs (26 to 27 atoms): 64 to 102 s each on 8 vCPUs (AMD EPYC).", "CCSD(T) in a triple-zeta basis, and MP2 in a quadruple-zeta one, in the DFT code, 3 runs (1 to 4 atoms): 4 to 5 s each on 4 vCPUs (AMD EPYC).", "search for a saddle point, with the learned potential OrbMol-v2, 6 runs (28 atoms): 360 to 1,068 s each on 16 vCPUs (AMD EPYC, Intel Xeon).", "PBE0-D3(BJ) saddle search and vibrations, in the DFT code, 2 runs (28 atoms): 101 to 128 s each on 16 vCPUs (AMD EPYC).", "CCSD(T) in a triple-zeta basis, and MP2 in a quadruple-zeta one, in the DFT code, 2 runs (28 atoms): 32 to 35 s each on one H100.", "CCSD(T) in a triple-zeta basis, and MP2 in a quadruple-zeta one, in the DFT code (26 atoms): 231 s on 32 vCPUs (AMD EPYC)."]}